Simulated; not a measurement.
{"formula": "RhZnGa2", "space_group": "Cmcm", "property": "plasma frequency and Fermi velocity", "method": {"name": "r²SCAN", "program": "The DFT code and BoltzTraP2 26.3.1", "known_error": "In our tests on 28 metals, its plasma frequencies missed the measured ones by 13% in the median and were mostly too high, most of all in the magnets Fe and FeSn, at 1.7 and 2.6 times the measured."}, "notes": ["BoltzTraP2 interpolated the bands from 736 irreducible k-points. The sums over the Fermi surface are at 300 K, without spin–orbit coupling. The plasma frequency is Drude's, unscreened. All electrons are taken to have one mean free path λ, which isn't calculated. Correlations that make electrons heavier are left out."], "structure": {"cell": {"a": 3.109, "b": 9.494, "c": 8.122}, "sites": [["Rh", "4c", 0, 0.2408, 0.25], ["Zn", "4c", 0, 0.9634, 0.25], ["Ga", "8f", 0, 0.3661, 0.5354]], "relaxed_in": "r²SCAN", "starting_structure": "a calculated one from the Alexandria database"}, "values": {"plasma_frequency_eV": 5.59, "rms_fermi_velocity_1e5_m_per_s": 6.51, "resistivity_times_mean_free_path_1e-16_ohm_m2": 11.4, "lowest_plasma_frequency_eV": 4.05, "highest_plasma_frequency_eV": 7.32, "resistivity_times_mean_free_path_along_best_axis_1e-16_ohm_m2": 7.2, "resistivity_times_mean_free_path_along_worst_axis_1e-16_ohm_m2": 17.8}, "ground_state": {"method": "r²SCAN", "program": "dft", "energy_above_hull_meV_per_atom": 53, "magnetic_order": "none"}, "notes_on_the_results": {"notes": ["The plasma frequency is 7.32 eV along c, 4.86 along b and 4.05 along a, with a root mean square of 5.59. On their own k-mesh, these sums have 0.42 states per eV and atom at the Fermi level.", "The resistivity times λ is 7.20 × 10⁻¹⁶ Ω m² along c, 14.8 along b and 17.8 along a, with a harmonic mean of 11.4."]}, "run_times": {"this_property": ["r²SCAN single point with band energies (8 atoms, 432 k-points, bands at 120 k-points): 21 s on 4 vCPUs (AMD EPYC).", "r²SCAN single point with band energies, 4 runs (8 atoms, 432 k-points): from 9 s (bands at 306 k-points) to 13 s (bands at 736 k-points) on 16 vCPUs (AMD EPYC), summing to 43 s.", "BoltzTraP2, band interpolation and Boltzmann transport, 3 runs (8 atoms, 5 bands): from 8 s (120 irreducible k-points) to 10 s (736 irreducible k-points) on 4 vCPUs (AMD EPYC), summing to 27 s.", "Together these used 15 vCPU-minutes."]}}